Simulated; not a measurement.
{"formula": "Cd2Zn2TeSe3", "space_group": "C2", "property": "surface energy and band edges", "of": {"face": "(1 1 -1)", "terminations": ["Se, with CdZn at 0.10 Å beneath it as cut", "ZnSe, with CdSe at 0.21 Å beneath it as cut"]}, "method": {"name": "r²SCAN+rVV10 on a slab, with HSE06 for the band edges that are marked so", "program": "dft", "known_error": "In our tests on ten faces, ionisation energies were on average 0.4 eV off in HSE06 and 0.8 in r²SCAN, and up to 1.1 and 1.7 too low (MgO), and seven faces' affinities 0.3 and 0.4 eV off on average, and up to 0.9 and 1.2; the surface energy is untested."}, "notes": ["The cut breaks 4.0 Zn–Se (2.45 to 2.46 Å), 2.0 Cd–Se (2.66 Å) and 2.0 Cd–Te (2.79 Å) bonds per nm², for the two new faces together.", "The slab's two sides differ, so its energy and stress are their means, and any pair of numbers is in the order of the terminations.", "The slab is bare and stoichiometric. A learned potential (PET-OMat) chose its cut and starting positions, from which r²SCAN+rVV10 relaxed it, with its middle held. A reconstruction may have been missed.", "The remaining notes are on the crystal's structure and ground state.", "The gap in r²SCAN+rVV10 is typically 20 to 30% too narrow, by our tests.", "With spin–orbit coupling a gap in r²SCAN+rVV10 is usually too narrow, so it needn't be nearer the real one than the gap without."], "values": {"mean_surface_energy_J_per_m2": 0.47, "ionisation_energy_eV": [5.82, 5.75], "electron_affinity_eV": [4.55, 4.48], "ionisation_energy_hse06_eV": [6.11, 6.02], "electron_affinity_hse06_eV": [4.33, 4.24], "mean_tensile_surface_stress_averaged_over_directions_N_per_m": 0.3, "outer_atoms_move_out_from_slab_middle_A": [{"Se": 0.17}, {"Zn": -0.52, "Se": 0.12}]}, "structure": {"cell": {"a": 13.194, "b": 6.001, "c": 6.009, "beta": 116.52}, "sites": [["Cd", "4c", 0.1294, 0, 0.869], ["Zn", "4c", 0.1299, 0.5229, 0.3917], ["Te", "2a", 0, 0.2897, 0], ["Se", "2b", 0, 0.7364, 0.5], ["Se", "4c", 0.2499, 0.2645, 0.7224]], "relaxed_in": "r²SCAN+rVV10", "starting_structure": "a calculated one from the Open Quantum Materials Database", "slab": {"atoms": 40, "thickness_A": 21.2, "surface_cell": {"a": 7.25, "b": 7.3, "gamma": 108.5}}}, "ground_state": {"method": "r²SCAN+rVV10", "program": "dft", "energy_above_hull_meV_per_atom": 25, "magnetic_order": "none"}, "notes_on_the_results": {"notes": ["The values leave out spin–orbit coupling, which takes the crystal's gap from 1.27 to 1.13 eV, and can move both band edges.", "Another cut of this face gives 0.47 J/m², as the mean of its two sides."]}, "run_times": {"this_property": ["The learned potential PET-OMat, first guess at the structure, which DFT may not use (8 atoms): 9 s on 4 vCPUs (AMD EPYC).", "The learned potential PET-OMat, screening and relaxations of candidate slabs, 3 runs (at most 128 atoms): from 69 s (1 face) to 4.3 min (15 faces) on 16 vCPUs (AMD EPYC), summing to 6.7 min.", "r²SCAN+rVV10 relaxation in a fixed cell, 8 runs (cell with vacuum): from 24 s (24 atoms, 9 k-points, 4 steps) to 61 s (40 atoms, 9 k-points, 6 steps) on 16 vCPUs (AMD EPYC), summing to 5.1 min.", "r²SCAN+rVV10 single point, 10 runs (cell with vacuum): from 16 s (24 atoms, 9 k-points) to 73 s (64 atoms, 8 k-points) on 16 vCPUs (AMD EPYC), summing to 5.9 min.", "r²SCAN+rVV10 single point, 7 runs: from 11 s (8 atoms, 96 k-points) to 40 s (40 atoms, 2 k-points, cell with vacuum) on 4 vCPUs (AMD EPYC), summing to 2.9 min.", "r²SCAN+rVV10 single point with band energies, 4 runs (cell with vacuum): from 62 s (40 atoms, 9 k-points, bands at 20 k-points) to 2.6 min (64 atoms, 8 k-points, bands at 14 k-points) on 16 vCPUs (AMD EPYC), summing to 7.3 min.", "r²SCAN+rVV10 single point with band energies, 2 runs (8 atoms, bands at 1 k-point): 8 s (32 k-points) and 11 s (75 k-points) on 4 vCPUs (AMD EPYC).", "HSE06 single point (8 atoms, 75 k-points): 14 s on 16 vCPUs (AMD EPYC).", "HSE06 single point, 4 runs (cell with vacuum): from 43 s (24 atoms, 4 k-points) to 3.2 min (40 atoms, 2 k-points) on 16 vCPUs (AMD EPYC), summing to 5.8 min.", "Together these used 8.5 vCPU-hours.", "These runs were for 4 cuts of its faces together."]}}